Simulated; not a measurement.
{"formula": "LiAgZrF6", "space_group": "P-31c", "property": "refractive index and optical absorption", "method": {"name": "r²SCAN by independent particles, moved to HSE06's gap, without excitons, local fields, phonons or spin–orbit coupling", "program": "dft", "known_error": "In our tests on 54 crystals with direct gaps over 1.2 eV, it missed the refractive index measured below the gap by 3% on average, while Abbe numbers were about a quarter too high, and absorption near the edge was often only half the measured."}, "notes": ["The onsets rest on HSE06's gap, which is too narrow in such halides, and leave out excitons, which lower a real edge and so take back part of that error. In our tests on five, that gap lay from 1.5 eV under the measured edge of absorption to 0.3 above it.", "The remaining notes are on the crystal's structure and ground state.", "r²SCAN puts Cu's and Ag's filled d levels too high, so such a compound's gap is typically 1 to 2 eV too narrow, and can close."], "caution": "Some of these results are doubtful; see the notes after them.", "values": {"refractive_index_at_long_wavelengths": 1.52, "electronic_permittivity": 2.3, "refractive_index_at_589_nm": 1.53, "refractive_index_at_589_nm_by_polarisation": {"across c": 1.53, "along c": 1.52}, "birefringence_at_long_wavelengths": 0.014, "birefringence_at_589_nm": 0.014, "abbe_number": 66, "onset_of_direct_absorption_at_1_per_μm_eV": 6.07, "onset_above_band_gap_eV": 0.63, "onset_of_direct_absorption_at_10_per_μm_eV": 6.35, "direct_absorption_at_589_nm_per_μm": 0, "efficiency_of_an_ideal_solar_cell_0.5_μm_thick_by_direct_absorption_percent": 0.0}, "structure": {"cell": {"a": 5.375, "c": 10.222}, "sites": [["Li", "2c", "1/3", "2/3", 0.25], ["Ag", "2b", 0, 0, 0], ["Zr", "2d", "2/3", "1/3", 0.25], ["F", "12i", 0.0018, 0.3712, 0.6426]], "relaxed_in": "r²SCAN", "starting_structure": "a calculated one from the Alexandria database"}, "ground_state": {"method": "r²SCAN", "program": "dft", "energy_above_hull_meV_per_atom": 57, "magnetic_order": "none"}, "notes_on_the_results": {"notes": ["Every transition is moved up by 1.58 eV, which makes the least direct gap 5.50 eV, as in HSE06. The band gap in HSE06 is 5.45 eV, and without phonons nothing is absorbed between the two.", "The transition across r²SCAN's least direct gap, at Γ, is forbidden or nearly so: its Kane energy 2|p|²/m is under 0.01 eV. No transition at that point up to 3.0 eV higher has a mean Kane energy of 1 eV.", "Direct absorption that is under 1 per μm, but can still matter in a thick piece, begins at the least direct gap of 5.50 eV.", "The polarisations' onsets lie close together: their spread, from where one reaches 1 per μm to where all do, is 0.03 eV.", "Up to 12 eV, the mean ε₂, smoothed by 0.1 eV, has peaks of 1.2 at 6.5 eV, 0.35 at 7.1 eV, 5.0 at 10.0 eV and 1.1 at 11.5 eV.", "Spin–orbit coupling, which is left out, narrows the band gap by 0.07 eV, and may move the onsets by as much."]}, "run_times": {"this_property": ["HSE06 single point (18 atoms, 32 k-points): 16 s on 16 vCPUs (Intel Xeon).", "r²SCAN single point with independent-particle optics (18 atoms, 75 k-points, 141 bands, k·p interpolation between the k-points): 42 s on 4 vCPUs (Intel Xeon).", "r²SCAN single point with independent-particle optics (18 atoms, 75 k-points, 1 k-point for the optics, 42 empty bands): 15 s on 4 vCPUs (Intel Xeon).", "Together these used 8.1 vCPU-minutes."]}}